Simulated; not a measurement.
{"formula": "Pd2ZrSn", "space_group": "Fm-3m", "property": "relaxed structure and ground state", "method": {"name": "SCAN", "program": "VASP 6.6.1", "in_general": "The crystal is relaxed with density functional theory in VASP, a plane-wave PAW code, using SCAN, a meta-GGA functional, with spin. DFT starts from a learned potential's guess (PET-MAD or PET-OMat) where that lies near the starting structure, and from the starting structure too where the guess goes far. A few collinear magnetic orders are tried wherever a moment survives, and the relaxation keeps the starting symmetry unless such an order lowers it. All this is at 0 K, for perfectly ordered crystals, without zero-point energy, spin–orbit coupling, a Hubbard U or long-range dispersion forces. VASP gives the energies, forces and stresses, and our own optimiser moves the atoms and the cell, with the stress corrected for the finite cutoff."}, "values": {"volume_Å3_per_atom": 17.74, "density_g_per_cm3": 9.89, "formation_energy_eV_per_atom": -0.804, "band_gap_eV": 0.0, "magnetic_order": "none"}, "structure": {"cell": {"a": 6.572}, "sites": [["Pd", "8c", 0.25, 0.25, 0.25], ["Zr", "4a", 0, 0, 0], ["Sn", "4b", 0.5, 0.5, 0.5]], "relaxed_in": "SCAN", "starting_structure": "a calculated one from the Materials Cloud three-dimensional crystals database, as copied in the data set Massive Atomic Diversity", "before_relaxation": {"space_group": "Fm-3m", "cell": {"a": 6.542}, "sites": [["Pd", "8c", 0.25, 0.25, 0.25], ["Zr", "4a", 0, 0, 0], ["Sn", "4b", 0.5, 0.5, 0.5]]}}, "notes_on_the_results": {"notes": ["Relaxed Pd₂ZrSn: space group Fm-3m, 4 atoms in the primitive cell, 17.74 Å³ per atom, 9.89 g/cm³", "Neighbours: Pd has 4 Zr at 2.85 Å, 4 Sn at 2.85 Å and 6 Pd at 3.29 Å. Zr has 8 Pd at 2.85 Å and 6 Sn at 3.29 Å. Sn has 8 Pd at 2.85 Å and 6 Zr at 3.29 Å.", "Formation energy: −0.804 eV per atom, from fcc Pd (space group Fm-3m, ferromagnetic in SCAN, unlike the real metal), ω-Zr (space group P6/mmm; SCAN puts this form 15 meV per atom lower than hcp Zr) and grey Sn (space group Fd-3m).", "Magnetism: no moments. No lower state came from starting with parallel spins.", "Band gap (SCAN): none, so it is a metal. The density of states at the Fermi level, averaged over about 0.1 eV, is 0.40 per eV per atom."]}, "run_times": {"this_calculation": ["VASP, SCAN single point, 3 runs (4 atoms, light settings): from 59 s (7×7×7 k-mesh) to 31 min (7×7×7 k-mesh, spin-polarised) on 4 vCPUs (AMD EPYC), summing to 52 min.", "The learned potential PET-OMat, finite-difference Hessian to precondition DFT's relaxation, 2 runs (4 atoms): 7 to 11 s each on 4 vCPUs.", "VASP, SCAN relaxation (4 atoms, 7×7×7 k-mesh, 3 steps): 2.9 min on 4 vCPUs (AMD EPYC).", "VASP, SCAN relaxation (4 atoms, 12×12×12 k-mesh, 3 steps): 3.6 min on 16 vCPUs (Intel Xeon).", "VASP, SCAN single point with band energies (4 atoms, 9×9×9 k-mesh, bands at 72 k-points): 3.2 min on 4 vCPUs (AMD EPYC).", "Together these used 4.9 vCPU-hours."]}}